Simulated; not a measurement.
{"formula": "RaSr3Pb2", "space_group": "Pmc2_1", "property": "orbital make-up of the electronic states", "method": {"name": "r²SCAN, with Löwdin's projections of the states", "program": "our DFT code", "known_error": "In our tests on 61 crystals, our DFT code and VASP agreed within 0.05 eV on a centre and 1 point on a share nine times in ten, but another choice of orbitals often changes a share by 10 to 60% of itself, and typically moves a centre by 0.1 eV, or by 0.3 for an early metal's d and 0.7 for a metal's p."}, "notes": ["Our DFT code projects the states on free atoms' orbitals, made orthogonal by Löwdin's method, and our own script averages over energy, so counts and shares are approximate.", "A shell's centre is the mean energy of the middle 80% of its filled states, over all its element's atoms, and its marks are the means around their 10% and 90% points. Its count includes its share of the bonds, so a formally empty shell has one too.", "Energies are from the valence-band top, and states are counted down to −17 eV. A shell may have gaps between its marks, so its centre is a mean and needn't be a level. Weight in a distant band can pull a mark far out, and the centre too.", "The shares of the highest filled and the lowest empty state are means over any states that are degenerate with them. Those within 0.3 eV can differ, since a flatter band nearby can outweigh that state.", "The rest of the states lies in shells that aren't named, such as most elements' outer s, or in no orbital, as between the atoms. At the lowest empty state it is so large that the named shells are a poor description. Most metals' empty p shells aren't projected on, so their neighbours' counts and shares take in part of that weight.", "The empty d shells of Ra and Sr are projected on for the shares, and not for the counts.", "The d shells of Ra and Sr are wide enough to take in part of the neighbours' states, so their weight in the filled states can be too high.", "These states are calculated without spin–orbit coupling, which would split Pb 6p, and could mix or swap the make-up of the band edges.", "The remaining notes are on the crystal's structure and ground state.", "Nearly all the compounds of Ra from which the hull is built are copies of like elements' compounds, so a missing competing phase is likelier than usual.", "The ground state's two gaps alone don't show whether spin–orbit coupling has inverted the bands.", "Without spin–orbit coupling, the gap in r²SCAN of a compound of Pb, Bi or Po can be far wider than the real one, as it is in PbTe and Bi₂Te₃.", "With spin–orbit coupling a gap in r²SCAN is usually too narrow, unless the bands are inverted, so it needn't be nearer the real one than the gap without."], "structure": {"cell": {"a": 5.514, "b": 10.218, "c": 8.938}, "sites": [["Ra", "2a", 0, 0.0716, 0], ["Sr", "2a", 0, 0.3295, 0.3721], ["Sr", "2b", 0.5, 0.1803, 0.6691], ["Sr", "2b", 0.5, 0.429, 0.0462], ["Pb", "2a", 0, 0.3603, 0.7557], ["Pb", "2b", 0.5, 0.1495, 0.2813]], "relaxed_in": "r²SCAN", "starting_structure": "a guess, made by putting other elements into another crystal's structure, with its cell estimated from like compounds, by learned potentials and a fit to DFT's volumes"}, "values": {"filled_shells": {"Pb 6s": {"electrons_per_atom": 1.8, "centre_eV": -7.79, "lower_mark_eV": -8.0, "upper_mark_eV": -7.2}, "Pb 6p": {"electrons_per_atom": 4.4, "centre_eV": -0.91, "lower_mark_eV": -2.0, "upper_mark_eV": -0.3}}, "shares_within_0.3_eV_of_the_valence_band_top_percent": {"Pb 6p": 65, "Sr 4d": 23, "Ra 6d": 8, "the rest": 5}, "shares_within_0.3_eV_of_the_conduction_band_bottom_percent": {"Sr 4d": 37, "Ra 6d": 22, "Pb 6s": 9, "Pb 6p": 7, "the rest": 25}, "shares_of_the_highest_filled_state_percent": {"Pb 6p": 87, "Sr 4d": 7, "Ra 6d": 1, "the rest": 5}, "shares_of_the_lowest_empty_state_percent": {"Pb 6s": 23, "Sr 4d": 17, "Ra 6d": 10, "Pb 6p": 3, "the rest": 47}}, "ground_state": {"method": "r²SCAN", "program": "our DFT code", "energy_above_hull_meV_per_atom": 11, "magnetic_order": "none"}, "run_times": {"this_property": ["Our DFT code, r²SCAN single point with density of states, 2 runs (12 atoms, 72 k-points, 420-point k-mesh for the density of states): 54 to 55 s each on 16 vCPUs (AMD EPYC).", "Of these, the runs added for the analysis of the shells (methods run: r²SCAN) used 14 vCPU-minutes.", "Of these, the runs added for the analysis of the band edges (methods run: r²SCAN) used 15 vCPU-minutes.", "A calculation may also rest on runs that weren't added for it."]}}